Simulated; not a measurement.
{"formula": "Mg2Pd5Bi", "space_group": "Pbam", "property": "optical response and colour of a metal", "method": {"name": "r²SCAN", "program": "dft", "known_error": "In our tests on 21 metals, its reflectance near 633 nm missed the measured one by 4 percentage points in the median, but by 19 to 28 in copper, TiN and AuAl₂, and in an earlier test by 38 in VN."}, "notes": ["The spectrum is that of independent particles, without local fields or spin–orbit coupling. The free electrons' damping isn't calculated, but taken as 0.1 eV. The transitions between bands are smeared by 0.1 eV, and their lifetimes, which would smooth peaks and dips, are left out.", "A reflectance is a flat surface's at normal incidence, and the colour is that of its mirror reflection in daylight. They and ε are means over polarisations. The film is free-standing and has that mean ε, and the sunlight is AM1.5G. The sphere is far smaller than the wavelength, and a value for a range is a mean over photon energy.", "The lowest plasmon is taken as the first energy at which ε₁ rises through zero with an ε₂ under 2, or under 5 if that zero is sharp."], "values": {"unscreened_plasma_energy_of_free_electrons_eV": 3.6, "least_unscreened_plasma_energy_over_polarisations_eV": 3.18, "polarisation_of_plasmon_and_onset": "along a", "lowest_plasmon_eV": null, "interband_onset_eV": null, "reflectance_percent": {"450 nm": 56, "550 nm": 64, "633 nm": 65, "650 nm": 65}, "permittivity_at_633_nm": {"ε1": -9.9, "ε2": 21}, "interband_ε2": {"0.5 eV": 95, "0.75 eV": 58, "1 eV": 39, "1.25 eV": 35, "1.5 eV": 33, "2 eV": 20, "3 eV": 9.3, "5 eV": 5.8}, "plasmonic_quality_−ε1/ε2_at_633_nm": 0.47, "colour_CIELAB": {"L*": 83, "a*": -1, "b*": 6, "C*": 6}, "sunlight_absorbed_by_an_opaque_piece_percent": 35, "daylight_through_a_10_nm_film_percent": 24, "width_of_hyperbolic_range_eV": 0.0, "absorption_of_a_small_sphere_in_water_um2_per_um3": {"400 to 700 nm": 19, "700 to 1350 nm": 4.4}, "mean_interband_ε2_from_800_to_2500_nm": 48}, "structure": {"cell": {"a": 5.667, "b": 11.141, "c": 4.182}, "sites": [["Mg", "4g", 0.1842, 0.1433, 0], ["Pd", "2b", 0, 0, 0.5], ["Pd", "4g", 0.2167, 0.3821, 0], ["Pd", "4h", 0.0553, 0.7486, 0.5], ["Bi", "2d", 0, 0.5, 0.5]], "relaxed_in": "r²SCAN", "starting_structure": "a guess, made by putting other elements into another crystal's structure, and relaxing or resizing it with learned potentials"}, "ground_state": {"method": "r²SCAN", "program": "dft", "energy_above_hull_meV_per_atom": 0, "magnetic_order": "none"}, "notes_on_the_results": {"notes": ["The free electrons' plasma energy is 3.60 eV (4.0 along a, 3.2 along b and 3.6 along c). The plasmon is given for light polarised along a, where the crystal conducts best. That polarisation's ε₁ first rises through zero at 8.48 eV, but with an ε₂ of 2.5 that is too damped to count as a plasmon. With such a loss a zero counts only if its width is under a fifth of its energy, and this one's width is 5.91 eV. That polarisation has no plasmon up to 24 eV.", "For light polarised along a, the ε₂ of the transitions between bands is already over 1 at 0.3 eV, the lowest energy that is looked at, so no onset is given.", "At 633 nm, depending on the polarisation, it reflects 66% along a, 67% along b and 60% along c, a contrast of 8 points by the unrounded values.", "The absorption of a small sphere of it in water has no strong, clear peak between 0.5 and 5 eV, but rises to 77 μm² per μm³ by 5 eV. The sphere's plasmon needs ε₁ near −3.5 and a small ε₂.", "From 7.19 eV to 8 eV, the highest that is looked at, ε₁ is negative for one polarisation and positive for another. But to count as hyperbolic it has to be larger in size than ε₂ in both, and no such range is 0.05 eV wide. Within that stretch it comes nearest at 7.95 eV, where ε is −0.23 + 2.8i along a, −0.31 + 2.9i along b and 0.36 + 3.4i along c."]}, "run_times": {"this_property": ["r²SCAN single point with independent-particle optics (16 atoms, 240 k-points, 120-point k-mesh for the optics, 256 bands, k·p interpolation between the k-points): 5.5 min on 4 vCPUs (Intel Xeon)."]}}